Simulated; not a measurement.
{"formula": "VNi2Rh5", "space_group": "Fmm2", "property": "magnetocrystalline anisotropy and orbital moments", "method": {"name": "r²SCAN with spin–orbit coupling, in the projected form, by second variation, summed by tetrahedra, without the spins' canting", "program": "dft", "known_error": "On 20 ferromagnetic metals in our tests, given their measured structures and orders, it had the measured easy direction for 16 and the anisotropy constant within a factor of two for 10, but another order can reverse its sign. r²SCAN has no unique form for spins that can tilt. On 60 random magnets with small cells, in the DFT code but with smearing, older PAW data and coarser k-meshes, the spin–orbit part in its multicollinear form, which we trust less, differed from the projected form's by a median of 21%, and had the other sign for 6."}, "notes": ["The anisotropy field is 2K/M, the magnetic hardness is √(K/μ₀M²), and the bound on the energy product is for a coercivity as large as that field.", "The anisotropy is for 0 K, and includes the dipolar energy. We haven't tested the orbital moments against measurements.", "The remaining notes are on the crystal's structure and ground state.", "r²SCAN can give a metal moments that are too large, or that the real one lacks, and can choose the wrong order."], "values": {"anisotropy_constant_MJ_per_m3": 0.41, "anisotropy_energy_meV_per_magnetic_atom": 0.053, "easy_axis": "b", "hard_axis": "c", "direction_is_clear_of_the_k_point_error": true, "anisotropy_field_T": 2.9, "magnetic_hardness_parameter": 2.06, "bound_on_the_energy_product_kJ_per_m3": 24, "spin_magnetisation_T": 0.35, "orbital_moments_μB": {"spins along b": {"V": -0.01, "Ni": 0.061, "Rh1": 0.028, "Rh2": 0.042, "Rh3": 0.037}, "spins along a": {"V": -0.007, "Ni": 0.05, "Rh1": 0.043, "Rh2": 0.029, "Rh3": 0.048}}}, "structure": {"cell": {"a": 5.376, "b": 8.473, "c": 9.154}, "sites": [["V", "4a", 0, 0, 0], ["Ni", "8c", 0, 0.2502, 0.1632], ["Rh", "4a", 0, 0, 0.496], ["Rh", "8b", 0.25, 0.25, 0.4145], ["Rh", "8d", 0.2492, 0, 0.2382]], "relaxed_in": "r²SCAN", "starting_structure": "a calculated one from the Alexandria database"}, "ground_state": {"method": "r²SCAN", "program": "dft", "energy_above_hull_meV_per_atom": 80, "magnetic_order": "ferrimagnetic"}, "notes_on_the_results": {"notes": ["In the calculated order, spins are opposed in all of the Rh3–V pairs at 2.56 Å and in all of the Ni–V pairs at 2.59 Å. An element's sites are numbered as they come in the structure. The real crystal's pattern can be another.", "Spin–orbit coupling is added to the collinear state by second variation. In r²SCAN the spin moments within atomic spheres are V −1.19, Ni 0.90, Rh1 0.54, Rh2 0.57, Rh3 0.61 μB. The magnetic atoms are taken to be those of V, Ni and Rh3.", "The easiest direction is b. Spins along a cost 0.053 meV per magnetic atom more, and along c, the hardest, 0.102. The barrier between the first two is K = 0.41 MJ/m³, to within about 0.07 from the k-points and how they are summed.", "In meV per magnetic atom, the energy along a less that along b is made of +0.056 from spin–orbit coupling in second variation with smearing, −0.001 from removing the smearing and −0.002 from the dipolar fields between the atoms (without a sample's shape). Half the change in each element's spin–orbit energy is V +0.001, Ni +0.105, Rh −0.054. That splits what two elements cause together equally between them, and would add up to the first part if second order were exact.", "Orbital moments are means over a site's atoms, projected on orthogonalised (Löwdin) atomic orbitals, in second variation, and positive where parallel to the atom's spin.", "The dipolar part is summed over the spin density of the run without spin–orbit coupling. It leaves out each atom's field on itself, taking an atom to be all the points that lie nearest to it.", "In its projected form, r²SCAN sees the spin density only along the direction that is being tested, so a tilt of the spins away from that direction has no exchange field. Symmetry lets the spins cant when they lie along some of these directions. The projected form leaves out the energy of that canting, which can exceed the whole anisotropy, and reverse its sign.", "The finest k-mesh has 9,720 points. The directions' energies are summed on it by tetrahedra, which have no smearing but converge more slowly with the k-mesh. The density, the spin and orbital moments and the elements' shares have a Gaussian smearing of 0.1 eV. The PAW data and the cutoff, of 528 eV, are the defaults of the DFT code."]}, "run_times": {"this_property": ["r²SCAN single point (8 atoms, 360 k-points, spin-polarised): 38 s on 4 vCPUs (Intel Xeon).", "NumPy and SciPy, dipolar sum over the spin density: 4 s on 4 vCPUs (Intel Xeon).", "r²SCAN single point with force-theorem magnetic anisotropy, continued from the converged state, 2 runs (8 atoms, 360 k-points, spin-polarised): 7.0 min (2,880-point k-mesh for the non-self-consistent bands) and 19 min (9,720-point k-mesh for the non-self-consistent bands) on 4 vCPUs (Intel Xeon).", "Together these used 1.8 vCPU-hours."]}}